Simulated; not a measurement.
{"formula": "DyAl3Cl12", "space_group": "P3_112", "property": "point defect", "of": {"defect": "S on Cl's site", "site": ["Cl", "6c", 0.2796, 0.1297, 0.3849]}, "method": {"name": "r²SCAN+rVV10 supercell at one k-point, searched from several starting structures in PBEsol, corrected for its size, and set against HSE06's band edges", "program": "VASP 6.6.1, with our DFT code for the band edges and the permittivity, and pydefect 0.10.1 for the correction", "known_error": "Twenty-four acceptors' levels were 0.26 eV from measured ones on average, and mostly too deep; formation energies were 0.5 eV off for Schottky and Frenkel pairs, nearly all in halides, and a like calculation of neutral oxygen vacancies was 0.8 eV off."}, "notes": ["Only the nearest neighbours are listed, so longer bonds may be left out.", "The remaining notes are on the crystal's structure and ground state.", "Dy is calculated as trivalent, with its 4f electrons held in the core, so their moment and levels are left out. Its PAW file is pslibrary's, regenerated with an added f projector that was set by agreement with VASP.", "The gap in r²SCAN+rVV10 is usually too narrow, but the 4f levels that are left out, above all Pr's and Tb's, can really lie inside a wide gap, and make the real one narrower still."], "caution": "Some of these results are doubtful; see the notes after them.", "structure": {"cell": {"a": 10.331, "c": 15.305}, "sites": [["Dy", "3a", 0.1689, 0.8311, "1/3"], ["Al", "3b", 0.9286, 0.0714, "5/6"], ["Al", "6c", 0.0305, 0.4434, 0.2653], ["Cl", "6c", 0.0092, 0.1754, 0.5147], ["Cl", "6c", 0.0208, 0.4775, 0.6087], ["Cl", "6c", 0.1589, 0.3401, 0.2846], ["Cl", "6c", 0.1616, 0.5028, 0.8041], ["Cl", "6c", 0.2796, 0.1297, 0.3849], ["Cl", "6c", 0.5007, 0.1808, 0.8753]], "relaxed_in": "r²SCAN+rVV10", "starting_structure": "a measured one from the Crystallography Open Database"}, "values": {"stable_charges": null, "transition_levels": null, "formation_energy_with_fermi_level_at_valence_band_top_eV": null, "formation_energy_with_fermi_level_in_mid_gap_eV": null}, "ground_state": {"method": "r²SCAN+rVV10", "program": "our DFT code", "energy_above_hull_meV_per_atom": 39, "magnetic_order_without_4f_moments": "none"}, "notes_on_the_results": {"notes": ["Charges from +1 to −1 were calculated, in a supercell of 48 atoms whose images lie 10.3 Å apart. There, at one mean-value k-point, away from Γ, VASP relaxed ten defect structures with PBEsol, and then, with r²SCAN+rVV10, the best at each charge that the defect held. A relaxation stops, often at its first step in the second functional, once it is predicted to gain under 4 meV more in the first or 8 meV in the second, and that gain is counted. One that runs out of steps may have up to 50 meV left. The size correction (after Kumagai and Oba) uses a static permittivity taken as 3.9. In our DFT code's perturbation theory with r²SCAN a polar vibration is too near zero in frequency to fix the permittivity, and that vibration is taken as real and very soft. Of three sites it is on the one that is lowest at a charge of −1, by 0.00 and 0.29 eV in PBEsol. Its other charges were started only there, and on another site its levels may differ. Of the six sites that Cl has, only three were calculated.", "The band edges are HSE06's, by our DFT code, 5.7 eV apart. Aligned by the mean electrostatic potential, HSE06's valence-band top lies 0.61 eV below r²SCAN+rVV10's, and its conduction-band bottom 0.33 eV above r²SCAN+rVV10's, whose gap is 4.76 eV with the supercell's settings. The 4f electrons of Dy are held in the core, so any band edge, level or trapping that they would bring is left out. Unless it is said below, a deep level stays put while those edges move, so its depth changes by that edge's shift.", "The defect's levels aren't settled, since at a charge of +1 the whole cell rearranged. Started from the same rearrangement, the perfect supercell gains nothing that matters in PBEsol, so the rearrangement is the defect's own, and reaches too far for this cell.", "The study goes on without counting those runs of the defect, so none of the numbers below is settled. That leaves no calculated state at a charge of +1, though one there may be stable. It may lie far lower, so any formation energy below may be far too high, and any charge beyond those that were calculated is a guess. As the Fermi level rises through the gap, the defect's charge goes from 0 to −1. (0/−1) lies 2.32 eV above the valence-band top and 3.38 eV below the conduction-band bottom. A missing state could only deepen the acceptor level.", "At a charge of −1, it has 1 Al at 2.12 Å and 1 Dy at 2.59 Å, where Cl had 1 Al at 2.15 Å and 1 Dy at 2.81 Å. At a charge of 0, with one unpaired electron and 81% of the atoms' spin on one S, it has 1 Al at 2.23 Å and 1 Dy at 2.88 Å, where Cl had 1 Al at 2.15 Å and 1 Dy at 2.81 Å.", "Formation energy, not settled: 0.80 eV with the Fermi level in mid-gap (1.33 eV at the valence-band top and −2.05 eV at the conduction-band bottom), under the conditions of growth that favour the defect most, with chemical potentials, counted from the elements at 0 K, of 0.00 eV for S and −1.42 eV for Cl, in equilibrium with elemental S, solid AlCl₃ from the Materials Project and solid Al₂S₃ from the Materials Project. Where the energy is below zero, the defect would form until it had moved the Fermi level. The competing phases have Dy only as trivalent, so a real phase with another valence could raise the defect's least cost. These energies put the crystal 39 meV per atom above its competing phases of other formulas, so it is taken as level with them, which narrows the chemical potentials' range or fixes them.", "At a charge of 0 the defect can capture an electron from the conduction-band bottom, which frees 3.38 eV. Its luminescence isn't settled, since its levels aren't, so these numbers are only for information. The atoms then move, by 4.6 amu^½ Å in mass-weighted distance, and give 0.96 eV to phonons, so the emission peaks at 2.42 eV. Of that relaxation, 0.25 eV is the correction for the cell's size, mostly for the ions' polarisation beyond it. The motion and its forces are only those within the cell. By the forces that set off that motion, the phonons' mean energy is 40 meV, and so the Huang–Rhys factor is 24. That makes the band 0.46 eV wide at half its height in the cold, and 0.57 eV at 300 K. The two states' parabolas cross 1.5 eV up, which is the classical barrier to capture without light. Any error in HSE06's gap passes into these energies.", "At a charge of +1 at least one starting structure didn't settle, or rearranged the whole cell, and is left out.", "These further numbers aren't settled. A state at a charge of +1 isn't counted, since the whole cell rearranged. If it is counted, then by r²SCAN+rVV10's own states, at +1, 0 and −1, (+1/0) lies 1.20 eV above the valence-band top.", "The remaining notes are on the crystal's structure and ground state.", "Its volume ends 5% smaller than in the measured structure from which it began. The calculation leaves out thermal and zero-point expansion."]}, "run_times": {"this_property": ["Our DFT code, r²SCAN single point (48 atoms, 12 k-points): 48 s on 4 vCPUs (AMD EPYC).", "Our DFT code, r²SCAN single point (48 atoms, 48 k-points): 26 s on 16 vCPUs (AMD EPYC).", "Our DFT code, r²SCAN single point with band energies, 3 runs (48 atoms): from 18 s (12 k-points, bands at 3 k-points) to 33 s (12 k-points, bands at 18 k-points) on 16 vCPUs (AMD EPYC), summing to 70 s.", "Our DFT code, HSE06 single point (48 atoms, 3 k-points): 2.0 min on 32 vCPUs (AMD EPYC).", "Our DFT code, r²SCAN DFPT Γ-point phonons, permittivity and Born charges with their ground state (48 atoms, 12 k-points): 90 min on 16 vCPUs (AMD EPYC).", "pydefect, finite-size charge corrections, 12 runs: 2 to 3 s each on 4 vCPUs (AMD EPYC), summing to 27 s.", "Its runs, timed or not, include those on the perfect crystal, and any on an element, but not those behind its hull of competing phases."]}}